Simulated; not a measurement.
{"series": "WO2Cl* → WO2* + Cl* on tetragonal WSi₂(112)", "what_changes": "the layer that covers the face", "about": "These values are gathered from the members' own records, and the series may have further members that aren't given here. A pair of members is compared in the methods that have both. The methods disagree on it if two put it in opposite orders, each by more than any stated margin, and it's otherwise too close to tell if one is within that margin. Signs are counted likewise. A percentage is null where the mean size is within the margin. Agreement between methods doesn't show that they're right.", "quantities": [{"quantity": "the top above the reactants, in eV", "methods_and_checks": ["Plane-wave PAW DFT. rev-vdW-DF2 made the structures and vibrations, from starts that learned potentials proposed, and r²SCAN+rVV10, optB88-vdW and RPBE are single points on those structures. optB88-vdW is close kin to rev-vdW-DF2, so their agreement shows little. RPBE has no dispersion, so it binds large fragments too weakly, to the slab and to each other. A star marks what is adsorbed. Energies are electronic, with no zero-point energy unless they say so. PET-MAD ran with D3 dispersion. A covered cell keeps its whole layer, and no barrier to getting through that is counted. Against 15 barriers of small molecules on Ru, Rh, Ir and NiAl, derived from measurements (three are those of functionals that match molecular beams, one of them RPBE), the mean absolute error was 0.41 eV (46% of the mean size) in rev-vdW-DF2, 0.50 (55%) in r²SCAN+rVV10, 0.35 (39%) in optB88-vdW and 0.16 (18%) in RPBE. On average rev-vdW-DF2 put the 7 from the gas 0.56 eV (77%) too low, the 5 splittings on the surface 0.29 eV (31%) too low and the 3 recombinations 0.28 eV (22%) too high. In rev-vdW-DF2, 29 differences between them of over 0.2 eV (0.87 on average) were 58% off, and 86% had the right sign. So rev-vdW-DF2 missed our pass mark (0.2 eV and 25%, with differences under 50% off and 85% right in sign). RPBE met it. Trends between faces are barely tested. No measured case had a halogen, a precursor or a large ligand, or was on Mo or a silicide. That check is of clean faces. Among spectators only two values were checked, water's binding among O on Ru and CO's barrier to burning among O on Rh (with 0.44 of a layer, against the measured 0.5), and the mean absolute error was 0.18 eV (20% of the mean size) in rev-vdW-DF2, 0.33 (37%) in r²SCAN+rVV10, 0.18 (21%) in optB88-vdW and 0.27 (30%) in RPBE. These are too few for a pass."], "members": [{"member": "none", "rev-vdW-DF2": 0.35, "r²SCAN+rVV10": 0.41, "optB88-vdW": 0.27, "RPBE": 0.43}, {"member": "O*, 16 in the cell, or 12.9 a nm²", "note": "Its own record lists doubts. ", "rev-vdW-DF2": 0.35, "r²SCAN+rVV10": 0.31, "optB88-vdW": 0.3, "RPBE": 0.29}], "agreement": {"margin": 0.05, "all methods but RPBE": {"on_each_member's_sign": {"agree": 2, "disagree": 0}, "on_each_pair's_order": {"agree": 0, "disagree": 0, "too_close_to_tell": 1}}, "all methods": {"on_each_member's_sign": {"agree": 2, "disagree": 0}, "on_each_pair's_order": {"agree": 0, "disagree": 0, "too_close_to_tell": 1}}, "r²SCAN+rVV10 against rev-vdW-DF2": {"on_each_member's_sign": {"agree": 2, "disagree": 0}, "on_each_pair's_order": {"agree": 0, "disagree": 0, "too_close_to_tell": 1}, "mean_difference": 0.01, "mean_absolute_difference_as_percent_of_the_mean_size": 14.3, "mean_absolute_difference_in_changes_between_members_as_percent_of_their_mean_size": null}, "optB88-vdW against rev-vdW-DF2": {"on_each_member's_sign": {"agree": 2, "disagree": 0}, "on_each_pair's_order": {"agree": 0, "disagree": 0, "too_close_to_tell": 1}, "mean_difference": -0.065, "mean_absolute_difference_as_percent_of_the_mean_size": 18.6, "mean_absolute_difference_in_changes_between_members_as_percent_of_their_mean_size": null}, "RPBE against rev-vdW-DF2": {"on_each_member's_sign": {"agree": 2, "disagree": 0}, "on_each_pair's_order": {"agree": 0, "disagree": 0, "too_close_to_tell": 1}, "mean_difference": 0.01, "mean_absolute_difference_as_percent_of_the_mean_size": 20.0, "mean_absolute_difference_in_changes_between_members_as_percent_of_their_mean_size": null}}}]}